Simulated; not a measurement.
{"formula": "YbPS4", "space_group": "I4_1/acd", "property": "Bader charges", "method": {"name": "r²SCAN, with Bader's analysis of the density", "program": "our DFT code", "known_error": "In our tests on over 100 crystals, our DFT code's and VASP's mean charges of an element differed by 0.01 e in the median, and by about 0.3 e at most, in perchlorates, where our DFT code's match a calculation with all the electrons."}, "notes": ["A Bader charge is not an oxidation state: in a salt it's usually smaller, and in an alloy it also counts how the atoms share the space.", "Our own script averages the atoms' charges, and gives any maximum of the density on a bond between two like atoms of a non-metal or metalloid to those atoms.", "The values leave out spin–orbit coupling.", "The remaining notes are on the crystal's structure and ground state.", "r²SCAN binds trivalent Yb too weakly, by about 0.6 eV for each Yb atom beyond its usual error, and divalent YbCl₂ by 0.4, in our tests against measurement. It also puts Yb's filled 4f levels too high, which narrows the gap of a compound of divalent Yb or closes it.", "Beside the open 4f shell of trivalent Ce, Eu or Yb, the gap in r²SCAN usually opens at the 4f levels, and was 4 to 8 times too narrow in our tests on five oxides.", "r²SCAN can choose the wrong magnetic order, or give one to a crystal that really has none."], "caution": "The crystal's structure or ground state is in some doubt; see the notes after the results.", "structure": {"origin_choice": 2, "cell": {"a": 10.751, "c": 18.925}, "sites": [["Yb", "8a", 0, 0.25, 0.375], ["Yb", "8b", 0, 0.25, 0.125], ["P", "16e", 0.0364, 0, 0.25], ["S", "32g", 0.0672, 0.0064, 0.8398], ["S", "32g", 0.0892, 0.114, 0.0052]], "relaxed_in": "r²SCAN", "starting_structure": "a calculated one from the Materials Project"}, "values": {"mean_charges_e": {"Yb": 1.87, "P": 1.71, "S": -0.9}, "mean_basin_volumes_Å3": {"Yb": 15.2, "P": 9.7, "S": 27.9}}, "ground_state": {"method": "r²SCAN", "program": "our DFT code", "energy_above_hull_meV_per_atom": 0, "magnetic_order": "antiferromagnetic"}, "notes_on_the_results": {"notes": ["The remaining notes are on the crystal's structure and ground state.", "In its magnetic order, a distortion shifts atoms by up to 0.03 Å, which is averaged out in the structure that is given.", "The ground state's band edges weren't searched for again with spin–orbit coupling, so its gap with that may be too wide."]}, "run_times": {"this_property": ["Our DFT code, r²SCAN single point with Bader charges (48 atoms, 128 k-points, spin-polarised): 21 min on 16 vCPUs (AMD EPYC)."]}}